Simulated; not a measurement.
{"material": "amorphous In₈₉Sn₁₁ oxide", "family": "amorphous oxide semiconductors", "design": {"base": "In", "second": "Sn", "second_percent": 11, "third": null, "third_percent": 0, "fourth": null, "fourth_percent": 0}, "nominal_atomic_percent": {"In": 34.83, "O": 60.86, "Sn": 4.31}, "method": "One cell of this glass, which learned potentials quenched from the melt and DFT then relaxed. One cell's values scatter about the glass's. Springs kept the hot anions from pairing. So fast a quench leaves more disorder than a real glass has, and the composition may really crystallise or unmix. VASP then calculated the cells in r²SCAN+rVV10 at one k-point, without spin. A cell counts as relaxed if no force is over 0.15 eV/Å. A learned potential proposes how the ions follow a strain or a field, and directions in which it slides are pinned. That can leave one cell's modulus a fifth too high. The moduli are Voigt's averages, an upper bound. Neighbours are counted within 1.32 times the cation's usual distance to its three nearest anions, and their means are over the cations. The mean bond length averages each kind of bond's median. The formation energy is from the elements' crystals and molecules, whose runs had their own cutoff and k-meshes, with no correction. The electrons' responses are plain r²SCAN's. The spectrum is of independent electrons on a finer mesh, with the empty bands raised by HSE06's shift. Tauc's line is fitted where α is 30,000 to 200,000 per cm, and no gap is given where it ends well below the cells' lowest transitions. The index is at 633 nm, from ε∞ in a finite field, with that spectrum's dispersion.", "check_against_measurements": {"summary": "Against measurements on dense films and bulk glasses of oxides and oxynitrides, this method's mean error, and its root-mean-square error in a change, were: density 1% low and 5% (45 cases); Young's modulus 18% low and 21% (29 cases); index 1% high and 3% (34 cases); dielectric constant κ 3% low and 37% (76 cases); Tauc gap 13% low and 23% (31 cases, and 1 with no value). Over amorphous materials of all sorts, they were 1% high and 2% for 50 bond lengths, and 1% high and 13% for 53 coordination numbers. No formation energy or thermal conductivity was compared.", "properties": {"density": {"bar": "met", "least_change_taken_as_resolved": "12%"}, "Young's modulus": {"bar": "missed, with an error in a change of 21% (23% among films), against a bar of 11% and 64% for predicting no change", "least_change_taken_as_resolved": "26%"}, "refractive index": {"bar": "missed, with an error in a change of 4.1% among films, against a bar of 3.5% and 19% for predicting no change", "least_change_taken_as_resolved": "7%"}, "dielectric constant κ": {"bar": "missed, with an error in a change of 37% (45% among films), against a bar of 15% and 90% for predicting no change", "least_change_taken_as_resolved": "57%"}, "mean bond length": {"bar": "missed, with an error in a change of 2.7% among films, against a bar of 2% and 22% for predicting no change", "least_change_taken_as_resolved": "4%"}, "mean coordination number": {"bar": "missed, with an error in a change of 13% (15% among films), against a bar of 10% and 69% for predicting no change", "least_change_taken_as_resolved": "17%"}}}, "atoms_in_the_cell": {"In": 34, "O": 59, "Sn": 4}, "density_g_per_cm3": 6.717, "youngs_modulus_gpa": 103.221, "mean_coordination": 5.579, "mean_bond_length_angstrom": 2.142, "formation_energy_ev_per_atom": -1.783, "bulk_modulus_gpa": 101.867, "shear_modulus_gpa": 38.772, "failures": [], "structure_from_the_learned_potential": {"cubic_cell_side_angstrom": 10.975, "positions_angstrom": {"In": [[4.216, 10.663, 1.62], [4.652, 2.654, 1.941], [2.134, 8.24, 2.589], [10.179, 7.543, 5.558], [4.3, 7.656, 10.898], [4.992, 1.698, 9.683], [2.715, 1.635, 7.23], [10.357, 10.268, 8.182], [2.122, 10.873, 10.26], [10.311, 1.231, 5.611], [6.814, 4.675, 3.686], [7.621, 9.909, 5.381], [5.225, 3.783, 7.073], [10.327, 10.259, 3.041], [9.693, 1.063, 0.079], [6.231, 6.845, 6.479], [1.704, 1.705, 3.386], [10.674, 3.253, 8.711], [7.742, 1.218, 7.799], [1.386, 7.69, 8.635], [7.728, 6.65, 1.22], [1.801, 9.789, 5.901], [3.118, 5.275, 2.803], [2.757, 4.918, 8.759], [8.762, 4.499, 6.26], [1.331, 2.789, 0.541], [8.875, 6.586, 8.882], [10.206, 8.711, 0.234], [4.726, 9.82, 7.685], [7.427, 0.408, 2.371], [3.118, 6.893, 5.95], [4.995, 1.052, 4.832], [9.602, 2.929, 2.812], [0.177, 5.749, 0.589]], "O": [[3.139, 9.378, 0.386], [6.612, 0.691, 6.043], [0.424, 2.887, 4.578], [10.643, 3.916, 1.321], [0.591, 1.451, 10.009], [6.204, 0.052, 8.9], [6.678, 4.82, 5.907], [2.941, 8.549, 7.347], [0.882, 0.423, 7.097], [0.824, 0.051, 4.423], [3.88, 9.285, 3.138], [3.489, 0.335, 8.745], [7.631, 5.565, 10.261], [8.839, 0.074, 9.4], [10.406, 5.539, 5.21], [10.772, 6.975, 9.867], [3.624, 1.053, 3.148], [6.124, 1.803, 3.19], [6.477, 2.779, 8.411], [2.581, 5.17, 4.801], [2.788, 6.666, 9.894], [8.367, 6.895, 6.808], [1.638, 5.958, 7.244], [6.094, 10.944, 0.684], [9.039, 10.299, 1.224], [5.374, 8.549, 9.359], [9.706, 7.079, 1.412], [4.505, 5.767, 7.391], [4.149, 6.949, 1.939], [9.123, 0.879, 3.785], [6.276, 8.199, 0.929], [9.387, 2.504, 7.017], [8.43, 8.416, 9.935], [4.857, 7.153, 4.851], [7.054, 6.775, 3.272], [9.824, 4.984, 7.979], [0.629, 9.521, 9.716], [0.245, 1.382, 1.876], [2.566, 3.347, 2.113], [1.309, 3.266, 7.291], [6.529, 9.81, 3.551], [5.706, 3.048, 0.156], [1.595, 8.038, 4.716], [4.927, 4.357, 3.057], [4.009, 2.621, 5.853], [8.3, 2.052, 1.306], [1.148, 4.294, 10.05], [3.406, 1.335, 0.355], [9.068, 10.789, 6.651], [9.03, 2.791, 9.903], [7.766, 4.603, 1.768], [8.494, 3.68, 4.347], [0.648, 9.361, 1.726], [3.631, 10.886, 6.056], [1.54, 6.343, 2.009], [9.312, 8.975, 4.41], [0.112, 8.575, 7.128], [3.732, 3.115, 8.621], [6.281, 8.889, 6.632]], "Sn": [[6.855, 9.613, 10.267], [5.508, 8.04, 3.132], [7.616, 3.649, 0.024], [1.016, 4.517, 5.767]]}}, "structure_relaxed_by_dft": {"cubic_cell_side_angstrom": 10.958, "positions_angstrom": {"In": [[4.202, 10.636, 1.626], [4.639, 2.646, 1.947], [2.11, 8.229, 2.592], [10.18, 7.538, 5.524], [4.309, 7.639, 10.873], [4.981, 1.691, 9.678], [2.706, 1.622, 7.218], [10.32, 10.239, 8.176], [2.114, 10.848, 10.243], [10.292, 1.23, 5.606], [6.798, 4.654, 3.686], [7.608, 9.905, 5.374], [5.217, 3.766, 7.063], [10.311, 10.259, 3.023], [9.686, 1.069, 0.083], [6.222, 6.829, 6.465], [1.701, 1.711, 3.39], [10.666, 3.241, 8.697], [7.726, 1.231, 7.795], [1.385, 7.678, 8.624], [7.719, 6.638, 1.234], [1.791, 9.774, 5.894], [3.121, 5.278, 2.801], [2.767, 4.911, 8.745], [8.752, 4.499, 6.248], [1.359, 2.767, 0.53], [8.873, 6.578, 8.853], [10.185, 8.687, 0.23], [4.723, 9.802, 7.675], [7.408, 0.414, 2.364], [3.114, 6.88, 5.949], [4.982, 1.038, 4.822], [9.582, 2.942, 2.806], [0.182, 5.723, 0.583]], "O": [[3.14, 9.357, 0.377], [6.587, 0.697, 6.049], [0.415, 2.89, 4.567], [10.639, 3.885, 1.31], [0.589, 1.448, 9.972], [6.194, 0.058, 8.886], [6.664, 4.802, 5.902], [2.933, 8.539, 7.338], [0.871, 0.418, 7.093], [0.824, 0.05, 4.413], [3.854, 9.259, 3.148], [3.484, 0.326, 8.738], [7.625, 5.567, 10.244], [8.809, 0.08, 9.4], [10.389, 5.534, 5.179], [10.761, 6.954, 9.85], [3.611, 1.039, 3.147], [6.115, 1.811, 3.194], [6.476, 2.796, 8.424], [2.575, 5.165, 4.793], [2.793, 6.656, 9.877], [8.357, 6.875, 6.781], [1.63, 5.946, 7.235], [6.066, 10.954, 0.674], [9.007, 10.273, 1.217], [5.386, 8.534, 9.341], [9.699, 7.053, 1.412], [4.502, 5.757, 7.386], [4.179, 6.925, 1.919], [9.102, 0.887, 3.779], [6.293, 8.213, 0.937], [9.37, 2.505, 7.01], [8.437, 8.415, 9.887], [4.847, 7.134, 4.84], [7.047, 6.761, 3.283], [9.833, 4.978, 7.959], [0.624, 9.503, 9.701], [0.262, 1.348, 1.858], [2.556, 3.35, 2.123], [1.308, 3.249, 7.269], [6.493, 9.812, 3.553], [5.68, 3.06, 0.162], [1.559, 8.019, 4.713], [4.918, 4.351, 3.051], [3.993, 2.617, 5.834], [8.282, 2.049, 1.301], [1.166, 4.284, 10.034], [3.376, 1.345, 0.361], [9.044, 10.779, 6.648], [9.017, 2.799, 9.884], [7.759, 4.589, 1.77], [8.482, 3.67, 4.349], [0.644, 9.348, 1.708], [3.62, 10.862, 6.044], [1.547, 6.337, 1.991], [9.294, 8.977, 4.397], [0.09, 8.551, 7.126], [3.726, 3.096, 8.605], [6.268, 8.871, 6.611]], "Sn": [[6.862, 9.61, 10.257], [5.5, 8.029, 3.129], [7.594, 3.647, 0.015], [1.01, 4.515, 5.759]]}}, "run_times": ["melt and quench on the learned potential PET-MAD-S 1.6 (with VASP's single points, to correct its pressure), 5 runs (97 to 100 atoms): 2,501 to 3,996 s each on 16 vCPUs (AMD EPYC, Intel Xeon).", "r²SCAN+rVV10 relaxation in VASP, 6 runs (97 to 102 atoms): 542 to 2,214 s each on 16 vCPUs (AMD EPYC).", "r²SCAN response to a field in VASP, 4 runs (97 to 102 atoms): 1,675 to 3,754 s each on 16 vCPUs (AMD EPYC, Intel Xeon).", "r²SCAN+rVV10 force constants in VASP, 4 runs (97 to 102 atoms): 844 to 1,712 s each on 16 vCPUs (AMD EPYC, Intel Xeon).", "r²SCAN+rVV10 elastic constants in VASP, 6 runs (97 to 102 atoms): 1,276 to 2,044 s each on 16 vCPUs (AMD EPYC, Intel Xeon).", "HSE06 levels in VASP, 4 runs (97 to 102 atoms): 200 to 349 s each on 16 vCPUs (AMD EPYC, Intel Xeon).", "r²SCAN optical spectrum in VASP, 4 runs (97 to 102 atoms): 1,275 to 2,119 s each on 16 vCPUs (AMD EPYC).", "melt and quench on the learned potential PET-MAD-S 1.6 (102 atoms): 4,079 s on 16 vCPUs (AMD EPYC)."]}